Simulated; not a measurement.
{"formula": "NbPdPt6", "space_group": "Fmmm", "property": "plasma frequency and Fermi velocity", "method": {"name": "r²SCAN", "program": "The DFT code and BoltzTraP2 26.3.1", "known_error": "In our tests on 28 metals, its plasma frequencies missed the measured ones by 13% in the median and were mostly too high, most of all in the magnets Fe and FeSn, at 1.7 and 2.6 times the measured."}, "notes": ["BoltzTraP2 interpolated the bands from 15007 irreducible k-points. The sums over the Fermi surface are at 300 K, without spin–orbit coupling. The plasma frequency is Drude's, unscreened. All electrons are taken to have one mean free path λ, which isn't calculated. Correlations that make electrons heavier are left out."], "structure": {"cell": {"a": 5.57, "b": 7.92, "c": 11.176}, "sites": [["Nb", "4a", 0, 0, 0], ["Pd", "4b", 0, 0, 0.5], ["Pt", "8i", 0, 0, 0.2472], ["Pt", "16j", 0.25, 0.25, 0.1237]], "relaxed_in": "r²SCAN", "starting_structure": "a calculated one from the Alexandria database"}, "values": {"plasma_frequency_eV": 3.93, "rms_fermi_velocity_1e5_m_per_s": 3.87, "resistivity_times_mean_free_path_1e-16_ohm_m2": 14.1, "lowest_plasma_frequency_eV": 3.2, "highest_plasma_frequency_eV": 4.99, "resistivity_times_mean_free_path_along_best_axis_1e-16_ohm_m2": 10.2, "resistivity_times_mean_free_path_along_worst_axis_1e-16_ohm_m2": 19.0}, "ground_state": {"method": "r²SCAN", "program": "dft", "energy_above_hull_meV_per_atom": 47, "magnetic_order": "none"}, "notes_on_the_results": {"notes": ["The plasma frequency is 4.99 eV along a, 3.34 along b and 3.20 along c, with a root mean square of 3.93. On their own k-mesh, these sums have 0.61 states per eV and atom at the Fermi level.", "The resistivity times λ is 10.2 × 10⁻¹⁶ Ω m² along a, 16.0 along c and 19.0 along b, with a harmonic mean of 14.1."]}, "run_times": {"this_property": ["r²SCAN single point with band energies (8 atoms, 384 k-points, bands at 106 k-points): 15 s on 4 vCPUs (AMD EPYC).", "r²SCAN single point with band energies, 27 runs (8 atoms, 384 k-points): from 8 s (bands at 320 k-points) to 25 s (bands at 1,154 k-points) on 16 vCPUs (AMD EPYC), summing to 8.4 min.", "BoltzTraP2, band interpolation and Boltzmann transport, 4 runs (8 atoms): from 3 s (10 bands, 106 irreducible k-points) to 22 s (10 bands, 1,915 irreducible k-points) on 4 vCPUs (AMD EPYC), summing to 37 s.", "BoltzTraP2, band interpolation and Boltzmann transport, 2 runs (8 atoms, 10 bands): 86 s (5,067 irreducible k-points) and 19 min (15,007 irreducible k-points) on 32 vCPUs (AMD EPYC).", "Together these used 13 vCPU-hours."]}}